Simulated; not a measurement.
{"formula": "Pd2PtAg", "space_group": "Cmmm", "property": "relaxed structure and formation energy", "method": {"name": "r²SCAN", "program": "dft", "known_error": "On alloys and other crystals with few anions or none in our tests, it missed measured formation enthalpies by 0.05 eV per atom and volumes by 1.5% on average. Its competing phases and elements may have used one too. Put on one zero, their energies agreed within 0.13 meV per atom in nine of ten, but about one magnetic run in fifty ended in another state."}, "notes": ["A learned potential took the relaxation's first steps, and DFT finished it. No distortion of lower symmetry was looked for, except any that an order of spins or orbitals brings, so the crystal may be unstable against one.", "The values with spin–orbit coupling rest on a further run, with no atom moved. All the others leave it out.", "The hull is built from a list of measured and predicted phases of these elements, in the same method. Most of those were relaxed by a learned potential and then loosely by DFT, which in a few left the potential's cell as it was.", "In our tests the cohesive energies of 22 transition metals missed by 0.4 eV per atom on average, and a compound carries its elements' errors in proportion.", "The states at the Fermi level are averaged over about 0.1 eV.", "The formation energy is relative to fcc Pd (ferromagnetic in r²SCAN, unlike the real metal; the moments lower that metal by about 10 meV per Pd atom), fcc Pt and fcc Ag.", "Our list of phases has no other structure of this formula, so none was compared."], "structure": {"cell": {"a": 5.629, "b": 7.932, "c": 2.767}, "sites": [["Pd", "4e", 0.25, 0.25, 0], ["Pt", "2c", 0.5, 0, 0.5], ["Ag", "2d", 0, 0, 0.5]], "relaxed_in": "r²SCAN", "before_relaxation": {"source": "a calculated one, made by putting other elements into a structure from the Materials Project or the Crystallography Open Database and relaxing it with the learned potential PET-OMat", "space_group": "Cmmm", "cell": {"a": 5.738, "b": 7.885, "c": 2.799}, "sites": [["Pd", "4e", 0.25, 0.25, 0], ["Pt", "2c", 0.5, 0, 0.5], ["Ag", "2d", 0, 0, 0.5]]}}, "values": {"formation_energy_eV_per_atom": -0.066, "energy_above_hull_meV_per_atom": 0, "cohesive_energy_eV_per_atom": 4.25, "band_gap_eV": 0.0, "states_at_fermi_level_per_eV_per_atom": 1.02, "unenhanced_sommerfeld_coefficient_mJ_per_K2_per_mol_of_atoms": 2.41, "density_g_per_cm3": 13.87, "volume_Å3_per_atom": 15.44, "magnetic_order": "none", "formation_energy_with_spin_orbit_eV_per_atom": -0.067, "band_gap_with_spin_orbit_eV": 0.0, "states_at_fermi_level_with_spin_orbit_per_eV_per_atom": 0.98, "dimensions_of_bonding": 3, "is_polar": false, "nearest_neighbours_Å": {"Ag–Ag": 2.77, "Pd–Pd": 2.77, "Pt–Pt": 2.77}, "neighbours": {"Pd": "4 Pd (2 at 2.77 and 2 at 2.81 Å), 4 Ag at 2.80 Å and 4 Pt at 2.80 Å [cuboctahedron]", "Pt": "2 Pt at 2.77 Å, 8 Pd at 2.80 Å and 2 Ag at 2.81 Å [cuboctahedron]", "Ag": "2 Ag at 2.77 Å, 8 Pd at 2.80 Å and 2 Pt at 2.81 Å [cuboctahedron]"}, "lowest_mixture_of_other_formulas": [{"formula": "PdAg", "space_group": "R-3m", "share_of_atoms": 0.5, "formation_energy_eV_per_atom": -0.076, "structure_is_from": "the Materials Project"}, {"formula": "PdPt", "space_group": "R-3m", "share_of_atoms": 0.5, "formation_energy_eV_per_atom": -0.04, "structure_is_from": "the Materials Project"}], "energy_above_that_mixture_meV_per_atom": -8}, "notes_on_the_results": {"notes": ["The relaxed crystal is itself among the listed phases, one from OQMD.", "No lower state came from starting with parallel or opposed spins."]}, "run_times": {"relaxation_and_ground_state": ["r²SCAN single point, 15 runs: from 7 s (4 atoms, 128 k-points, spin-polarised) to 34 s (8 atoms, 300 k-points, spin-polarised, light settings) on 4 vCPUs (AMD EPYC), summing to 4.1 min.", "r²SCAN single point (8 atoms, 320 k-points, spin-polarised, light settings): 8 s on 16 vCPUs (AMD EPYC).", "r²SCAN relaxation (4 atoms, 600 k-points, 6 steps): 22 s on 4 vCPUs (AMD EPYC).", "r²SCAN relaxation (4 atoms, 3,264 k-points, 6 steps): 19 s on 16 vCPUs (AMD EPYC).", "r²SCAN single point with band energies (4 atoms, 686 k-points, bands at 520 k-points): 19 s on 4 vCPUs (AMD EPYC).", "r²SCAN single point with density of states (4 atoms, 2,662 k-points): 29 s on 4 vCPUs (AMD EPYC).", "r²SCAN+SOC single point with density of states (4 atoms, 2,662 k-points): 33 s on 16 vCPUs (AMD EPYC).", "Together these used 37 vCPU-minutes."]}}